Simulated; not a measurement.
{"formula": "HfN", "space_group": "Fm-3m", "property": "relaxed structure and ground state", "method": {"name": "HSEsol", "program": "dft", "in_general": "The crystal is relaxed with density functional theory in a plane-wave PAW code, using HSEsol, a hybrid of PBEsol with a quarter of exact exchange at short range, with spin. DFT starts from a learned potential's guess (PET-MAD or PET-OMat) where that lies near the starting structure, and from the starting structure too where the guess goes far. A few collinear magnetic orders are tried wherever a moment survives, and the relaxation keeps the starting symmetry unless such an order lowers it. All this is at 0 K, for perfectly ordered crystals, without zero-point energy, spin–orbit coupling, a Hubbard U or long-range dispersion forces. Here r²SCAN relaxes each crystal first and searches its magnetic orders. HSEsol then relaxes it again on a coarser k-mesh, and its energy is corrected to the usual mesh by the change that r²SCAN shows between the two. In HSE06, where we tested it, that leaves an error of about 2 meV per atom in an insulator, and up to 20 in a metal. Where both functionals give a crystal no moments and a gap of over 0.15 eV, and r²SCAN shows that the coarser mesh displaces its structure, that is corrected in the same way.", "caveats": ["HSEsol keeps HSE06's screening length, which HSE06's authors chose partly by its agreement with 13 solids' measured band gaps."]}, "notes": ["HSEsol began from r²SCAN's result, and ran on a coarser k-mesh. Its energy is corrected to the usual mesh by the change that r²SCAN shows between the two, which in a metal leaves it uncertain by 5 to 20 meV per atom."], "structure": {"cell": {"a": 4.491}, "sites": [["Hf", "4a", 0, 0, 0], ["N", "4b", 0.5, 0.5, 0.5]], "relaxed_in": "HSEsol", "starting_structure": "a measured one from the Crystallography Open Database", "before_relaxation": {"space_group": "Fm-3m", "cell": {"a": 4.518}, "sites": [["Hf", "4a", 0, 0, 0], ["N", "4b", 0.5, 0.5, 0.5]]}}, "values": {"volume_Å3_per_atom": 11.32, "density_g_per_cm3": 14.12, "formation_energy_eV_per_atom": -1.922, "band_gap_eV": 0.0, "magnetic_order": "none"}, "measured": ["Measured at an unlisted temperature: a = 4.518 Å (Rudy, Metallurgical Transactions 1, 1249, 1970; COD 1539063). The relaxed volume is 1.8% smaller."], "notes_on_the_results": {"notes": ["Relaxed HfN: space group Fm-3m, 2 atoms in the primitive cell, 11.32 Å³ per atom, 14.12 g/cm³", "Neighbours: Hf has 6 N at 2.25 Å and 12 Hf at 3.18 Å [HfN₆ octahedron]. N has 6 Hf at 2.25 Å.", "Formation energy: −1.922 eV per atom, from hcp Hf (space group P6_3/mmc) and N₂ molecules.", "Magnetism: no moments. No lower state with moments came from a search in r²SCAN. HSEsol wasn't started with opposed spins, with which it often opens a gap in a salt whose d levels are partly filled. So such a state may lie lower.", "r²SCAN had relaxed the crystal to 11.58 Å³ per atom.", "Band gap (HSEsol): none, so it is a metal."]}, "run_times": {"this_calculation": ["r²SCAN single point, 6 runs (2 atoms): from 3 s (7×7×7 k-mesh, spin-polarised) to 10 s (13×13×13 k-mesh, spin-polarised, light settings) on 4 vCPUs (Intel Xeon), summing to 32 s.", "r²SCAN relaxation, 2 runs (2 atoms): 10 s (16×16×16 k-mesh, 4 steps) and 23 s (21×21×21 k-mesh, 2 steps) on 4 vCPUs (Intel Xeon).", "r²SCAN+U single point, 5 runs (2 atoms): from 2 s (7×7×7 k-mesh, spin-polarised) to 9 s (21×21×21 k-mesh, spin-polarised) on 4 vCPUs (AMD EPYC), summing to 19 s.", "HSEsol relaxation (2 atoms, 12×12×12 k-mesh, 5 steps): 1.9 min on 16 vCPUs (Intel Xeon).", "Together these used 36 vCPU-minutes."]}}